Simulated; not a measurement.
{"formula": "LaMg4Ag", "space_group": "P-62m", "property": "electric field gradients and quadrupole couplings", "method": {"name": "r²SCAN", "program": "dft", "known_error": "In our tests on 74 crystals, 83 quadrupole couplings of various elements lay typically 10% from the measured ones, and within 25% four times in five, though small ones can be far off."}, "notes": ["The gradients are for atoms at rest. Vzz is the tensor's principal value of largest size. A coupling is the size of eQVzz/h, for the isotope's tabulated quadrupole moment Q (Stone, IAEA, INDC(NDS)-0833, 2021). A site's number counts its element's sites in the structure's order."], "caution": "Some of these results are doubtful; see the notes after them.", "structure": {"cell": {"a": 10.4, "c": 4.693}, "sites": [["La", "3f", 0.4014, 0, 0], ["Mg", "3f", 0.7402, 0, 0], ["Mg", "3g", 0.1669, 0, 0.5], ["Mg", "6k", 0.1792, 0.7009, 0.5], ["Ag", "1a", 0, 0, 0], ["Ag", "2c", "1/3", "2/3", 0]], "relaxed_in": "r²SCAN", "starting_structure": "a guess, made by putting other elements into another crystal's structure, and relaxing or resizing it with learned potentials"}, "values": {"sites": {"La": {"Vzz_1e21_V_per_m2": -5.13, "asymmetry": 0.89, "Vzz_axis": "along c", "isotope": "139La", "quadrupole_coupling_size_MHz": 25.6, "highest_NQR_line_MHz": 5.02}, "Mg1": {"Vzz_1e21_V_per_m2": -0.8, "asymmetry": 0.17, "isotope": "25Mg", "quadrupole_coupling_size_MHz": 3.86, "highest_NQR_line_MHz": 1.15}, "Mg2": {"Vzz_1e21_V_per_m2": 1.01, "asymmetry": 0.12, "isotope": "25Mg", "quadrupole_coupling_size_MHz": 4.86, "highest_NQR_line_MHz": 1.45}, "Mg3": {"Vzz_1e21_V_per_m2": 0.51, "asymmetry": 0.2, "isotope": "25Mg", "quadrupole_coupling_size_MHz": 2.44, "highest_NQR_line_MHz": 0.726}, "Ag1": {"Vzz_1e21_V_per_m2": -1.92, "asymmetry": 0.0}, "Ag2": {"Vzz_1e21_V_per_m2": -5.62, "asymmetry": 0.0}}}, "ground_state": {"method": "r²SCAN", "program": "dft", "energy_above_hull_meV_per_atom": 0, "magnetic_order": "none"}, "notes_on_the_results": {"notes": ["At Mg1, Mg2, Mg3, Ag1 and Ag2, a coarser mesh of k-points may change the gradient by up to a quarter, or by 0.04 × 10²¹ V/m² where it is small.", "Where the asymmetry is near 1, Vzz's sign and axis say little."]}, "run_times": {"this_property": ["r²SCAN single point with electric field gradients, 2 runs (18 atoms): 19 s (275 k-points) and 25 s (504 k-points) on 16 vCPUs (AMD EPYC)."]}}